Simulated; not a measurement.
{"formula": "Tm6ReO12", "space_group": "R-3", "property": "phonon spectrum", "method": {"name": "harmonic phonons by finite displacements in r²SCAN", "program": "Our DFT code for the forces and phonopy 4.13 for the interpolation, with our own scripts for the force constants and sums", "known_error": "In our tests of r²SCAN on magnetic insulators, mostly with a U, the highest optical frequency at Γ, without any longitudinal shift, was typically 1% from the measured one and at worst 35% (17 crystals), and the entropy, which lacks the spins' part, up to 22% too low (4)."}, "notes": ["The force constants are from frozen waves at 4 distinct wavevectors, on a superlattice that is at least 12 Å across.", "The LO–TO splitting is from Born charges and ε∞ found by perturbation theory in our DFT code with PBEsol+U, on the crystal as relaxed in PBEsol+U, with a U of 2.5 eV on Re, so the longitudinal modes and the highest frequency are less sure than the rest.", "The sums over the modes are given whether or not the crystal survives to each temperature, and leave out anharmonicity, thermal expansion and the spins' part.", "The sums also lack the part of the 4f electrons that are held in the core.", "An instability between the calculated wavevectors could be missed, as could a weak one to a uniform strain.", "The Debye temperature is that of a Debye spectrum with the same mean frequency, and can lie far from the usual one, which rests on the sound waves.", "The dispersion's lines are in the reciprocal axes of the conventional cell, and run from Γ up to the wave that doubles the primitive cell. A point with * is interpolated, which is least sure for the lowest branches, and can make a real mode imaginary. At ζ = 0 the longitudinal modes have their shift for that direction.", "Wavevectors q are in the reciprocal axes of the conventional cell. After ≡ comes the shortest equivalent one.", "Our tests of these vibrations against measurement had no crystal with a partly filled 4f shell in the core.", "The values leave out spin–orbit coupling.", "The remaining notes are on the crystal's structure and ground state.", "Tm is calculated as trivalent, with its 4f electrons held in the core, so their moment and levels are left out. Its PAW file is pslibrary's, regenerated with an added f projector that was set by agreement with VASP.", "Tm's empty 4f level may really lie below the conduction band, and narrow the gap.", "The ground state's values with spin–orbit coupling are our DFT code's without it, plus the changes that VASP finds in r²SCAN, since our DFT code can't add it with our PAW files that hold 4f electrons in the core.", "The magnetic orders were compared without spin–orbit coupling, which is strong on Re, and can change which is lowest.", "r²SCAN can choose the wrong magnetic order, or give one to a crystal that really has none."], "caution": "The crystal's structure or ground state is in some doubt; see the notes after the results.", "values": {"has_imaginary_modes": false, "highest_frequency_cm-1": 783, "optical_frequencies_at_gamma_cm-1": [83, 83, 97, 101, 101, 109, 109, 114, 130, 138, 138, 153, 165, 171, 171, 190, 192, 192, 255, 255, 257, 258, 258, 265, 322, 322, 330, 348, 348, 372, 380, 380, 390, 406, 406, 412, 416, 430, 430, 441, 441, 491, 520, 525, 525, 561, 564, 564, 596, 606, 606, 665, 665, 783], "frequencies_at_zone_boundary_cm-1": {"q = (0, 1/2, 1) ≡ (1/2, 1/2, 0)": [46, 74, 85, 88, 92, 93, 101, 105, 112, 116, 119, 126, 131, 140, 142, 153, 161, 171, 180, 195, 201, 212, 220, 253, 274, 284, 301, 314, 330, 332, 341, 349, 354, 373, 374, 386, 392, 415, 418, 429, 434, 465, 469, 476, 498, 500, 520, 534, 556, 584, 590, 618, 634, 648, 653, 706, 773], "q = (1/2, 0, 1/2)": [64, 68, 69, 76, 89, 91, 97, 106, 109, 119, 119, 124, 127, 139, 139, 158, 164, 167, 190, 198, 210, 213, 252, 255, 256, 272, 306, 322, 341, 342, 346, 351, 355, 371, 376, 387, 409, 413, 422, 428, 452, 457, 459, 482, 486, 507, 518, 548, 565, 578, 578, 616, 616, 650, 657, 695, 778], "q = (0, 0, 3/2) ≡ (0, 1, 1/2)": [73, 73, 75, 91, 91, 100, 107, 108, 108, 114, 114, 129, 129, 131, 151, 151, 166, 166, 172, 186, 206, 207, 234, 234, 268, 268, 307, 307, 309, 352, 352, 353, 360, 384, 384, 395, 395, 404, 408, 443, 443, 455, 463, 463, 494, 494, 507, 552, 552, 568, 587, 619, 659, 659, 679, 679, 769]}, "dispersion_cm-1": {"(ζ, 0, 0)": {"ζ = 0": [0, 0, 0, 83, 83, 97, 101, 101, 109, 113, 114, 130, 138, 153, 159, 165, 171, 179, 190, 192, 192, 255, 255, 257, 258, 262, 265, 322, 322, 330, 348, 372, 378, 380, 390, 406, 406, 412, 416, 416, 430, 430, 441, 491, 520, 525, 525, 526, 561, 564, 584, 596, 606, 665, 665, 682, 783], "ζ = 3/4*": [65, 72, 75, 82, 88, 94, 98, 103, 111, 116, 120, 128, 132, 136, 151, 160, 160, 170, 180, 189, 205, 212, 230, 238, 277, 284, 307, 315, 326, 338, 341, 349, 363, 369, 372, 382, 406, 410, 420, 431, 435, 454, 468, 477, 487, 503, 508, 546, 551, 581, 597, 610, 636, 649, 669, 695, 774], "ζ = 3/2": [46, 74, 85, 88, 92, 93, 101, 105, 112, 116, 119, 126, 131, 140, 142, 153, 161, 171, 180, 195, 201, 212, 220, 253, 274, 284, 301, 314, 330, 332, 341, 349, 354, 373, 374, 386, 392, 415, 418, 429, 434, 465, 469, 476, 498, 500, 520, 534, 556, 584, 590, 618, 634, 648, 653, 706, 773]}, "(ζ, ζ, 0)": {"ζ = 0": [0, 0, 0, 83, 83, 97, 101, 101, 109, 113, 114, 130, 138, 153, 159, 165, 171, 179, 190, 192, 192, 255, 255, 257, 258, 262, 265, 322, 322, 330, 348, 372, 378, 380, 390, 406, 406, 412, 416, 416, 430, 430, 441, 491, 520, 525, 525, 526, 561, 564, 584, 596, 606, 665, 665, 682, 783], "ζ = 1/3*": [44, 61, 77, 86, 90, 96, 101, 104, 109, 111, 119, 126, 132, 137, 150, 157, 164, 172, 185, 194, 204, 218, 228, 253, 273, 281, 295, 304, 324, 342, 350, 351, 358, 368, 374, 381, 408, 413, 418, 430, 434, 455, 472, 476, 500, 502, 521, 532, 563, 569, 593, 615, 630, 646, 659, 700, 777], "ζ = 1/2": [46, 74, 85, 88, 92, 93, 101, 105, 112, 116, 119, 126, 131, 140, 142, 153, 161, 171, 180, 195, 201, 212, 220, 253, 274, 284, 301, 314, 330, 332, 341, 349, 354, 373, 374, 386, 392, 415, 418, 429, 434, 465, 469, 476, 498, 500, 520, 534, 556, 584, 590, 618, 634, 648, 653, 706, 773]}, "(0, 0, ζ)": {"ζ = 0": [0, 0, 0, 83, 83, 98, 101, 101, 109, 109, 114, 130, 138, 138, 156, 165, 171, 171, 190, 192, 192, 255, 255, 257, 258, 258, 280, 322, 322, 348, 348, 372, 380, 380, 383, 406, 406, 412, 416, 430, 430, 441, 441, 490, 491, 525, 525, 561, 563, 564, 564, 606, 606, 650, 665, 665, 783], "ζ = 3/4*": [69, 69, 75, 82, 82, 94, 94, 94, 111, 111, 132, 133, 133, 138, 146, 157, 157, 158, 195, 195, 203, 223, 230, 230, 287, 287, 315, 321, 321, 345, 346, 346, 363, 363, 378, 399, 410, 410, 422, 422, 431, 455, 476, 476, 476, 504, 504, 558, 558, 574, 589, 628, 631, 631, 681, 681, 774], "ζ = 3/2": [73, 73, 75, 91, 91, 100, 107, 108, 108, 114, 114, 129, 129, 131, 151, 151, 166, 166, 172, 186, 206, 207, 234, 234, 268, 268, 307, 307, 309, 352, 352, 353, 360, 384, 384, 395, 395, 404, 408, 443, 443, 455, 463, 463, 494, 494, 507, 552, 552, 568, 587, 619, 659, 659, 679, 679, 769]}}, "density_of_states": {"bin_width_cm-1": 40, "percent_of_modes": [0, 5, 13, 9, 7, 5, 5, 4, 8, 7, 7, 6, 5, 4, 4, 3, 4, 2, 0, 2]}, "mean_frequency_cm-1": 327, "mean_frequency_by_element_cm-1": {"Tm": 140, "Re": 192, "O": 432}, "debye_temperature_of_the_mean_frequency_K": 628, "widest_gap_cm-1": 63, "branch_groups": [{"branches": 56, "range_cm-1": [0, 706], "kinetic_energy_percent": {"O": 63, "Tm": 32}}, {"branches": 1, "range_cm-1": [769, 783], "kinetic_energy_percent": {"O": 100}}], "zero_point_energy_meV_per_atom": 60.8, "vibrational_free_energy_meV_per_atom": {"50 K": 61, "100 K": 58, "200 K": 48, "298 K": 29, "600 K": -66, "1000 K": -248}, "vibrational_entropy_J_per_K_mol_atoms": {"50 K": 1.9, "100 K": 6.2, "200 K": 14.8, "298 K": 22.0, "600 K": 37.2, "1000 K": 49.5}, "isochoric_heat_capacity_J_per_K_mol_atoms": {"50 K": 3.9, "100 K": 9.0, "200 K": 16.0, "298 K": 19.7, "600 K": 23.4, "1000 K": 24.3}, "isochoric_specific_heat_at_298_K_J_per_g_K": 0.269, "mean_on_site_force_constant_N_per_m": {"Tm": 257, "Re": 597, "O": 198}, "rms_displacement_along_one_axis_at_298_K_Å": {"Tm": 0.067, "Re": 0.055, "O": 0.081}, "rms_displacement_along_one_axis_at_0_K_Å": {"Tm": 0.03, "Re": 0.026, "O": 0.055}, "rms_displacement_by_axis_at_298_K_Å": {"Tm": {"c": 0.065, "perpendicular to c": 0.068}, "Re": {"c": 0.055, "perpendicular to c": 0.055}, "O": {"c": 0.075, "perpendicular to c": 0.084}}}, "structure": {"cell": {"a": 9.605, "c": 9.116}, "sites": [["Tm", "18f", 0.0405, 0.2536, 0.6433], ["Re", "3a", 0, 0, 0], ["O", "18f", 0.0315, 0.2221, 0.3992], ["O", "18f", 0.0368, 0.1863, 0.8882]], "relaxed_in": "r²SCAN", "starting_structure": "a measured one from the Crystallography Open Database"}, "ground_state": {"method": "r²SCAN", "program": "our DFT code", "energy_above_hull_meV_per_atom": 0, "magnetic_order_without_4f_moments": "ferromagnetic", "kind_of_order_is_decided_in_this_method": false}, "notes_on_the_results": {"notes": ["The optical frequencies at Γ are without the shift of the longitudinal modes, which takes none above the highest.", "The zone's boundary is listed only where a wave doubles the cell. The softest mode there has 85% of its kinetic energy on Tm and 15% on O.", "The forces are those of its calculated ferromagnetic order at 0 K.", "The remaining notes are on the crystal's structure and ground state.", "The magnetic order is undecided, since the lowest states are too close to rank with confidence.", "Without a U, the gap in r²SCAN of a compound with moments on an open d shell can be several times too narrow."]}, "run_times": {"this_property": ["Our DFT code, r²SCAN single point, 92 runs (spin-polarised): from 42 s (19 atoms, 288 k-points) to 4.9 min (38 atoms, 144 k-points) on 16 vCPUs, summing to 3.8 h.", "Our DFT code, PBEsol+U single point, 4 runs (19 atoms, spin-polarised): from 8 s (3×3×3 k-mesh, light settings) to 22 s (54 k-points) on 4 vCPUs (AMD EPYC), summing to 56 s.", "Our DFT code, PBEsol+U single point (19 atoms, 160 k-points, spin-polarised): 14 s on 16 vCPUs (AMD EPYC).", "Our DFT code, PBEsol+U search for the lowest filling of the orbitals, 2 runs (19 atoms, 3×3×3 k-mesh, spin-polarised, light settings): 7 s to 1.8 min each on 4 vCPUs (AMD EPYC).", "Our DFT code, PBEsol+U relaxation (19 atoms, 100 k-points, spin-polarised, 8 steps): 53 s on 16 vCPUs (AMD EPYC).", "Our DFT code, PBEsol+U single point with band energies, 3 runs (19 atoms, 160 k-points, spin-polarised): from 10 s (bands at 38 k-points) to 23 s (bands at 109 k-points) on 16 vCPUs (AMD EPYC), summing to 49 s.", "Our DFT code, PBEsol+U DFPT permittivity and Born charges with their ground state (19 atoms, 160 k-points, 160-point k-mesh for the field's response in a reduced basis, spin-polarised): 5.4 min on 16 vCPUs (AMD EPYC).", "phonopy, phonon spectrum and thermal properties from given force constants (19 atoms): 4 s on 4 vCPUs (AMD EPYC).", "phonopy, phonon density of states from given force constants (19 atoms): 2 s on 4 vCPUs (AMD EPYC).", "phonopy, phonon dispersion from given force constants (19 atoms): 2 s on 4 vCPUs (AMD EPYC).", "Together these used 62 vCPU-hours."]}}